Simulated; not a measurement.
{"formula": "V4O5F7", "space_group": "P1", "property": "magnetic ordering temperature, exchange couplings and magnons", "method": {"name": "r²SCAN+U (U = 1 eV on V) fit to collinear orders' energies, with a classical Monte Carlo", "program": "The DFT code and UppASD 6.0.2", "known_error": "On oxides and fluorides with a U it was mostly too low, and came within a quarter of the measured ordering temperature for 7 of 9 in our first test but only 1 of 11 in a second, where it gave 0.1 to 2 times the measured one, and it was far too high for a ferromagnetic iodide."}, "notes": ["The couplings are from the energies of collinear orders, with the relaxed crystal held. 24 runs were made, in cells of up to 32 atoms. The k-meshes have 30 to 60 points.", "The Curie–Weiss temperature is much rougher than an ordering temperature, and can have the wrong sign where couplings compete.", "A coupling's neighbours are the number of such pairs that an atom of its first site has, on average.", "With the same couplings, quantum spins S would have mean-field and Curie–Weiss temperatures (S + 1)/S times as large as these classical ones.", "With a U the couplings and magnons may still be too strong. Classical spins order too low, which can hide that in the temperature.", "An element's sites are numbered as they come in the structure.", "The remaining notes are on the crystal's structure and ground state.", "In our tests on five chlorides and bromides, the gap in r²SCAN with a U was up to 1.5 eV too narrow. We have tested no fluoride, whose gap may be several eV too narrow.", "r²SCAN+U can choose the wrong magnetic order, or give one to a crystal that really has none.", "A U can give moments to a compound with one d electron that really has none, as it does the metal SrVO₃, and VO₂, whose ions really pair."], "caution": "Some of these results are doubtful; see the notes after them.", "values": {"neel_temperature_K": 34, "mean_field_temperature_K": 182, "curie_weiss_temperature_K": 155, "model_keeps_the_order": true, "magnon_bandwidth_meV": 197, "fastest_magnon_speed_km_per_s": 5.1, "mean_spins_with_what_they_induce_μB": {"V2": 1.0, "V3": 1.0, "V4": 1.0}, "chief_couplings": [{"pair": "V2–V3", "distance_Å": 3.51, "neighbours": 1, "spins": "parallel", "J_meV": 22.4}, {"pair": "V3–V4", "distance_Å": 3.54, "neighbours": 1, "spins": "parallel", "J_meV": 22.2}, {"pair": "V3–V4", "distance_Å": 3.54, "neighbours": 1, "spins": "parallel", "J_meV": 18.4}, {"pair": "V2–V2", "distance_Å": 5.27, "neighbours": 2, "spins": "opposed", "J_meV": -2.8}]}, "structure": {"cell": {"a": 5.102, "b": 5.274, "c": 8.933, "alpha": 73.21, "beta": 89.77, "gamma": 61.08}, "sites": [["V", "1a", 0, 0, 0], ["V", "1a", 0.204, 0.5709, 0.7536], ["V", "1a", 0.5057, 0.0669, 0.4999], ["V", "1a", 0.7806, 0.517, 0.2591], ["O", "1a", 0.132, 0.2862, 0.3465], ["O", "1a", 0.1993, 0.8127, 0.8826], ["O", "1a", 0.621, 0.3055, 0.4121], ["O", "1a", 0.8428, 0.7996, 0.0864], ["O", "1a", 0.8479, 0.7929, 0.6689], ["F", "1a", 0.1609, 0.3019, 0.9322], ["F", "1a", 0.2918, 0.2708, 0.6457], ["F", "1a", 0.3179, 0.8217, 0.168], ["F", "1a", 0.3551, 0.7748, 0.5921], ["F", "1a", 0.6671, 0.3003, 0.8419], ["F", "1a", 0.6976, 0.7981, 0.3767], ["F", "1a", 0.7659, 0.3118, 0.1206]], "relaxed_in": "r²SCAN+U (U = 1 eV on V)", "starting_structure": "a calculated one from the Materials Project"}, "ground_state": {"method": "r²SCAN+U", "program": "dft", "energy_above_hull_meV_per_atom": 5, "magnetic_order": "antiferromagnetic"}, "notes_on_the_results": {"notes": ["They are fitted to E = −Σ J e·e over pairs of unit vectors, so a positive J favours parallel spins. There are 16 couplings, out to 5.3 Å, which take in those of longer bonds. Of the couplings, 12 are too small to tell from none, and taken as none. The fit has no separate term for 3 bonds within that reach, the shortest at 5.27 Å, so their couplings are either missing or taken in by others. The fit misses the energies by 0.90 meV per spin, where those energies span 46 meV per spin. With only 7 of the couplings it misses by 1.1, so the others may be standing in for something else, and the results are rough.", "All of one atom's couplings add up to: V2 +28.0, V3 +63.0, V4 +40.6 meV. In such a sum each counts as positive where it favours this order. In the model, parallel spins lie 1.9 meV per spin above this order, with the structure held.", "In the model this order is stable against every small turn, so no spiral, canting or other order lies lower.", "In one direction its order has next to no stiffness, since its layers or chains are hardly coupled or since couplings cancel, and a lone layer or chain of such spins never quite orders. So the Monte Carlo's figure is only an estimate: the temperature at which the order spreads across the finite sample that was simulated, or across one of its layers. Whether and where the real crystal orders would depend on its anisotropy and on quantum fluctuations, which are left out.", "The magnons are from linear spin-wave theory without anisotropy. The long waves' speed in the slowest direction couldn't be settled."]}, "run_times": {"this_property": ["r²SCAN+U single point, 24 runs (spin-polarised): from 10 s (16 atoms, 60 k-points) to 32 s (32 atoms, 32 k-points) on 16 vCPUs (AMD EPYC), summing to 9.6 min.", "UppASD, classical Heisenberg Monte Carlo temperature scan with the model's ground state and spin waves (6 spins and 8 couplings per cell, supercells of some thousands of spins): 46 s on 16 vCPUs (AMD EPYC).", "Together these used 2.8 vCPU-hours."]}}